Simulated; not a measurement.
{"formula": "Ni3Al", "space_group": "Pm-3m", "property": "sound speeds, the Debye temperature, and rough estimates of the thermal conductivity", "method": {"name": "Christoffel's equation for sound, starting from the crystal as relaxed in rev-vdW-DF2", "program": "VASP 6.6.1", "run_in": "rev-vdW-DF2", "by_quantity": ["Debye temperature, longitudinal speed of sound, transverse speed of sound: rev-vdW-DF2, from the elastic constants"], "in_general": "The elastic constants, from strained cells in the ground state's own method, give the speeds and the Debye temperature. Cahill's model gives the conductivity of a glass, and Slack's formula a rough one for the crystal, with no scattering calculated and the anharmonicity guessed from Poisson's ratio. In our test on 51 measured crystals, with r²SCAN's elastic constants, Slack's was typically off by a factor of 2.6, either way. The ground state's own program gives the stresses. Our own scripts fit the elastic constants to them, and apply the published formulas."}, "values": {"longitudinal_sound_speed_of_a_polycrystal_in_km/s": 6.39, "shear_sound_speed_of_a_polycrystal_in_km/s": 3.44, "Debye_mean_of_the_sound_speeds_in_km/s": 3.77, "highest_sound_speed_in_any_direction_in_km/s": 6.96, "lowest_sound_speed_in_any_direction_in_km/s": 2.56, "acoustic_impedance_of_a_polycrystal_in_MRayl": 48.3, "Debye_temperature_from_the_elastic_constants_in_K": 503, "least_lattice_thermal_conductivity_at_300_K_by_Cahill's_model_in_W/(m_K)": 1.22, "lattice_thermal_conductivity_at_300_K_by_Slack's_formula_in_W/(m_K)": null}, "structure": {"cell": {"a": 3.546}, "sites": [["Ni", "3c", 0, 0.5, 0.5], ["Al", "1a", 0, 0, 0]], "relaxed_in": "rev-vdW-DF2", "starting_structure": "a calculated one from the Materials Project"}, "notes_on_the_results": {"notes": ["Sound, from the elastic constants by VASP's rev-vdW-DF2: in a polycrystal 6.39 km/s lengthwise and 3.44 in shear, from a bulk modulus of 190 GPa, a shear modulus of 89.3 GPa and a density of 7.56 g/cm³. Its acoustic impedance is 48.3 MRayl.", "The three waves' speeds in km/s are 5.82, 4.18 and 4.18 along a. Over all directions they range from 2.56 to 6.96.", "Debye temperature: 503 K, from a mean speed of 3.77 km/s, which is over the single crystal's directions and weights the slowest waves most.", "Cahill's model gives 1.22 W/(m K) at 300 K for the conductivity that its lattice would have as a glass, which is roughly the least that it could have.", "In rev-vdW-DF2 it is a metal, whose electrons carry and scatter heat, so Slack's estimate is left out."]}, "run_times": {"this_calculation": ["The learned potential PET-OMat, finite-difference Hessian to precondition DFT's relaxation, 3 runs (4 atoms): 1 s each on 4 vCPUs (AMD EPYC), summing to 3 s.", "VASP, rev-vdW-DF2 relaxation in a fixed cell for the elastic constants, 3 runs (4 atoms, 21×21×21 k-mesh, spin-polarised, 1 step): 3.2 to 19 min each on 16 vCPUs (AMD EPYC), summing to 33 min.", "Together these used 8.8 vCPU-hours."]}}